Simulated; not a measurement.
{"formula": "CuMn2InSe4", "space_group": "I-42m", "property": "infrared spectrum", "method": {"name": "r²SCAN+rVV10, from the harmonic vibrations at Γ and the Born charges, with those charges from Berry phases, and with the electronic permittivity in HSE06", "program": "dft", "known_error": "In our tests of r²SCAN on 200 measured infrared and Raman lines of 41 crystals, half of the frequencies were within 1.6% and nine in ten within 7%, soft ones worst, but no intensity was compared with a measurement; none of those tests was on a magnet."}, "notes": ["In our tests HSE06's electronic permittivity was 5% below the measured one in MnO, and 7 to 25% below PBEsol+U's in four oxides.", "By symmetry, the optical modes are 2A1 + 2B1, seen in Raman spectra alone; 4B2 + 6E, seen in both Raman and infrared spectra; and A2, seen in neither.", "Only a few kinds of bond are examined in naming a mode's motion, so it may also stretch others.", "The lines are at their harmonic, transverse frequencies. Stability away from Γ wasn't calculated. Intensities are areas, averaged over directions and for a mole of the formula as it's written. A relative one has the largest as 100, and is null where symmetry forbids the line. Brackets give the direction of the field that is absorbed. Only the main shares of the kinetic energy are given.", "The remaining notes are on the crystal's structure and ground state.", "Without a U, the gap in r²SCAN+rVV10 of a compound with moments on an open d shell can be several times too narrow.", "r²SCAN+rVV10 can choose the wrong magnetic order, or give one to a crystal that really has none."], "caution": "Some of these results are doubtful; see the notes after them.", "structure": {"cell": {"a": 5.783, "c": 11.627}, "sites": [["Cu", "2a", 0, 0, 0], ["Mn", "4d", 0, 0.5, 0.25], ["In", "2b", 0, 0, 0.5], ["Se", "8i", 0.2359, 0.2359, 0.1246]], "relaxed_in": "r²SCAN+rVV10", "starting_structure": "a calculated one from the Alexandria database"}, "values": {"infrared_active_lines": 10, "strongest_line_cm-1": 202, "its_intensity_km_per_mol": 366, "total_intensity_km_per_mol": 1135, "highest_polar_longitudinal_frequency_cm-1": 250, "lines": [{"frequency_cm-1": 56, "symmetry": "E (⊥ c)", "relative_intensity": 0, "raman_active": true, "kinetic_energy": "Se 44%, Mn 25%, Cu 25%"}, {"frequency_cm-1": 65, "symmetry": "B2 (∥ c)", "relative_intensity": 3, "raman_active": true, "kinetic_energy": "In 35%, Cu 34%, Se 31%"}, {"frequency_cm-1": 72, "symmetry": "E (⊥ c)", "relative_intensity": 0, "raman_active": true, "kinetic_energy": "Se 41%, In 28%, Mn 21%"}, {"frequency_cm-1": 80, "symmetry": "B1", "relative_intensity": null, "raman_active": true, "kinetic_energy": "Mn 53%, Se 47%"}, {"frequency_cm-1": 158, "symmetry": "E (⊥ c)", "relative_intensity": 2, "raman_active": true, "kinetic_energy": "Cu 50%, Mn 24%, Se 18%", "motion": "stretches Cu–Se"}, {"frequency_cm-1": 165, "symmetry": "B2 (∥ c)", "relative_intensity": 16, "raman_active": true, "kinetic_energy": "Cu 51%, Se 20%, In 19%", "motion": "stretches Cu–Se"}, {"frequency_cm-1": 170, "symmetry": "A2", "relative_intensity": null, "raman_active": false, "kinetic_energy": "Se 100%", "motion": "stretches Mn–Se"}, {"frequency_cm-1": 173, "symmetry": "A1", "relative_intensity": null, "raman_active": true, "kinetic_energy": "Se 100%"}, {"frequency_cm-1": 183, "symmetry": "A1", "relative_intensity": null, "raman_active": true, "kinetic_energy": "Se 100%"}, {"frequency_cm-1": 202, "symmetry": "E (⊥ c)", "relative_intensity": 100, "raman_active": true, "kinetic_energy": "Se 54%, In 38%"}, {"frequency_cm-1": 212, "symmetry": "B2 (∥ c)", "relative_intensity": 31, "raman_active": true, "kinetic_energy": "Se 70%, In 26%"}, {"frequency_cm-1": 219, "symmetry": "B2 (∥ c)", "relative_intensity": 65, "raman_active": true, "kinetic_energy": "Mn 70%, Se 27%", "motion": "stretches Mn–Se"}, {"frequency_cm-1": 220, "symmetry": "E (⊥ c)", "relative_intensity": 0, "raman_active": true, "kinetic_energy": "Mn 51%, Se 46%", "motion": "stretches Mn–Se"}, {"frequency_cm-1": 225, "symmetry": "E (⊥ c)", "relative_intensity": 93, "raman_active": true, "kinetic_energy": "Mn 55%, Se 45%", "motion": "stretches Mn–Se"}, {"frequency_cm-1": 233, "symmetry": "B1", "relative_intensity": null, "raman_active": true, "kinetic_energy": "Se 53%, Mn 47%", "motion": "stretches Mn–Se"}]}, "ground_state": {"method": "r²SCAN+rVV10", "program": "dft", "energy_above_hull_meV_per_atom": 17, "magnetic_order": "antiferromagnetic"}, "notes_on_the_results": {"notes": ["The second strongest line, at 225 cm⁻¹, is 93% as strong as the strongest, so a small error could make them change places.", "The Born charges, as means over directions and each element's atoms, are 0.88 for Cu, 1.83 for Mn, 2.88 for In and −1.86 for Se. A line's dipole needn't follow from the mean Born charges, since their principal values run from −2.20 to −1.40 for Se."]}, "run_times": {"this_property": ["r²SCAN+rVV10 finite-difference Γ-point phonons with their ground state (8 atoms, 147 k-points, spin-polarised): 2.9 min on 16 vCPUs (AMD EPYC).", "r²SCAN+rVV10 single point with Berry-phase polarisation, 11 runs (8 atoms, 7×7×7 k-mesh, spin-polarised): 11 to 42 s each on 16 vCPUs (AMD EPYC), summing to 6.0 min.", "HSE06 single point (8 atoms, 75 k-points, spin-polarised): 45 s on 16 vCPUs (AMD EPYC).", "HSE06 DFPT permittivity and Born charges with their ground state (8 atoms, 75 k-points, further k-points of its own for the field's response, spin-polarised): 14 min on 32 vCPUs (AMD EPYC).", "Together these used 10 vCPU-hours."]}}